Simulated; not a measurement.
{"formula": "NaH2PO4·H2O", "space_group": "Pna2_1", "property": "Pockels effect", "method": {"name": "r²SCAN perturbation theory for χ⁽²⁾, the Raman tensors, the Born charges and the vibrations at Γ, in a clamped cell at 0 K and at low optical frequency", "program": "The DFT code, with our own scripts for combining those by Veithen, Gonze and Ghosez's formula", "known_error": "The error of these figures isn't known, since our tests against measurement counted no such run."}, "notes": ["The groups that contain hydrogen are held in one orientation here. In a real crystal such groups often turn or are disordered, which can average their share of the effect away.", "The remaining notes are on the crystal's structure and ground state.", "The gap in r²SCAN is typically 20 to 30% too narrow, by our tests."], "caution": "Some of these results are doubtful; see the notes after them.", "values": {"largest_r_pm_per_V": null, "largest_n3r_pm_per_V": null, "largest_n3r_over_the_permittivity_along_the_field_pm_per_V": null}, "structure": {"cell": {"a": 7.567, "b": 7.823, "c": 7.344}, "sites": [["Na", "4a", 0.0015, 0.0154, 0], ["H", "4a", 0.0521, 0.3913, 0.0197], ["H", "4a", 0.1929, 0.7323, 0.7712], ["H", "4a", 0.2128, 0.6607, 0.1347], ["H", "4a", 0.2226, 0.4086, 0.2571], ["P", "4a", 0.1251, 0.3765, 0.7354], ["O", "4a", 0.0425, 0.5462, 0.1546], ["O", "4a", 0.076, 0.2984, 0.9281], ["O", "4a", 0.1657, 0.2119, 0.6195], ["O", "4a", 0.163, 0.8534, 0.7687], ["O", "4a", 0.2202, 0.9953, 0.2471]], "relaxed_in": "r²SCAN", "starting_structure": "a calculated one from the Materials Project"}, "ground_state": {"method": "r²SCAN", "program": "dft", "energy_above_hull_meV_per_atom": 1, "magnetic_order": "none"}, "notes_on_the_results": {"notes": ["This run failed a check, so its figures are only in these notes, as calculated, and aren't given as values. Most of the result comes from the ions, and a proton lies in a short hydrogen bond. Harmonic vibrations describe such a bond poorly, since they leave out the proton's zero-point motion and tunnelling.", "The electrons' response keeps r²SCAN's own gap, which is about 6.0 eV on its k-mesh, though a mesh can miss the band edges. The cell is clamped, as above its acoustic resonances, so the part that a piezoelectric strain adds is left out.", "r in pm/V, with its electrons' and its ions' parts in brackets, and x, y and z along a, b and c: r₃₃ = −1.89 (−0.35, −1.55), r₁₃ = +0.66 (+0.16, +0.50), r₄₂ = −0.49 (+0.07, −0.56), r₅₁ = +0.43 (+0.17, +0.26), r₂₃ = −0.10 (+0.07, −0.16), and symmetry gives the rest.", "The largest coefficient for any polarisation of the light and direction of the field is 1.89 pm/V, for light polarised along c and a field along c. The clamped permittivity along that field is 5.52.", "Of that coefficient, taken as positive, the electrons give +0.35 pm/V and the ions +1.55. The ions' largest parts come from the vibrations at 512 cm⁻¹ (+0.43 pm/V, with its kinetic energy 72% on O and 24% on P), 108 cm⁻¹ (+0.34 pm/V, with 57% on O and 34% on Na) and 2916 cm⁻¹ (+0.26 pm/V, with 93% on H).", "The electrons' refractive index n at low frequency is 1.493 for light polarised along a, 1.495 along b and 1.462 along c. A field E changes the refractive index n by −n³rE/2.", "The product n³r reaches 5.92 pm/V, for about the same light and field as r.", "The ratio of n³r to the clamped permittivity along the field reaches 1.07 pm/V, for about the same light and field as r.", "A proton lies in a short hydrogen bond, which harmonic vibrations describe poorly, so the ions' part is rough.", "The remaining notes are on the crystal's structure and ground state.", "Learned potentials relaxed some other structures of this formula and put them higher, and DFT didn't calculate them, so one may still be lower."]}, "run_times": {"this_property": ["r²SCAN DFPT Raman tensors and χ⁽²⁾ with their ground state (44 atoms, 12 k-points, 3×3×3 k-mesh for the density and further k-points of its own for the field's response): 78 s on 16 vCPUs (Intel Xeon).", "r²SCAN DFPT Γ-point phonons, permittivity and Born charges with their ground state (44 atoms, 3×3×3 k-mesh, further k-points of its own for the field's response): 3.3 min on 16 vCPUs (Intel Xeon).", "Together these used 74 vCPU-minutes."]}}